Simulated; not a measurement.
{"formula": "UBr2Cl2", "space_group": "C2/m", "property": "lattice thermal conductivity", "of": {"temperature_K": 300}, "method": {"name": "the phonons' Boltzmann equation by relaxation times, with three-phonon and isotope scattering but none by spins, and wave-like tunnelling between branches, on forces from r²SCAN+rVV10", "program": "The DFT code and phono3py 4.13, with our own scripts for the force constants", "known_error": "In our tests near 300 K, some in PBEsol, crystals that were too anharmonic for this method or had imaginary modes came out at 0.3 to 4 times the measured value."}, "notes": ["Br and Cl are ordered here on sites with like surroundings, over which a real sample may mix them at random. The conductivity is the ordered model's. Scattering by disorder is left out, so the disordered alloy's may be several times lower, above all where it mixes unlike masses.", "The forces are those of the antiferromagnetic state that was calculated, at 0 K. Heat that the spins carry is left out, and so is their scattering of phonons. That scattering would lower the lattice's part, above all where the spins are disordered. In our test at 300 K, MnF₂, MnO and MnTe, and NiO and Fe₂O₃ with a U, came out at 0.7 to 1.4 times their measured conductivities, but Cr₂O₃ at 3.4 times.", "An element's sites are numbered in the order in which the structure lists them.", "Wavevectors q are in the reciprocal axes of the conventional cell.", "The vibrations are calculated without spin–orbit coupling, which can shift them with such heavy atoms.", "The remaining notes are on the crystal's structure and ground state.", "A partly filled 5f shell has several states in r²SCAN, and a calculation can end in one that is up to 0.1 eV per atom above the lowest, with another gap and another ranking of the magnetic orders.", "The ground state's moments on uranium are the spins alone, without the orbital moments that spin–orbit coupling brings. The real moments on uranium, and their order, may be quite different, or they may vanish.", "r²SCAN puts the filled 5f levels of uranium too high and the empty ones too low, so the real gap may be much wider than r²SCAN's, as it was by 1.5 to 2 eV in our tests of three dioxides.", "With spin–orbit coupling a gap in r²SCAN+rVV10 is usually too narrow, so it needn't be nearer the real one than the gap without.", "r²SCAN+rVV10 can choose the wrong magnetic order, or give one to a crystal that really has none."], "caution": "Some of these results are doubtful; see the notes after them.", "values": {"conductivity_W_per_m_K": null}, "structure": {"cell": {"a": 10.809, "b": 8.36, "c": 6.999, "beta": 93.23}, "sites": [["U", "4i", 0.2012, 0, 0.4342], ["Br", "4i", 0.0576, 0, 0.7558], ["Br", "4i", 0.3397, 0, 0.1336], ["Cl", "8j", 0.1387, 0.3077, 0.3504]], "relaxed_in": "r²SCAN+rVV10", "starting_structure": "a calculated one, made by putting other elements into a structure from the Materials Project or the Crystallography Open Database and relaxing it with the learned potential PET-OMat"}, "ground_state": {"method": "r²SCAN+rVV10", "program": "dft", "energy_above_hull_meV_per_atom": 6, "magnetic_order": "antiferromagnetic", "kind_of_order_is_decided_in_this_method": false}, "notes_on_the_results": {"notes": ["The conductivity isn't settled, since the fitted force constants give imaginary phonons, among them one of 3i cm⁻¹ at q = (0, 0, 1/4) (in the Brillouin zone of C2/m), moving the atoms mostly along b, with 49% of its kinetic energy on U, 36% on Br (20% on Br2 and 16% on Br1) and 15% on Cl, which may be the fit's error or a real instability.", "With the imaginary modes simply left out, phono3py gives 0.79 W/(m K) at 300 K, as a mean over directions, with principal values from 0.37 to 1.3. That is by relaxation times and tunnelling, and without four-phonon scattering. It may be far off, and counts as no value. In our test in DFT, five real crystals with modes of up to 110i cm⁻¹ came out at 0.3 to 1.9 times their measured conductivities.", "In its harmonic spectrum, by frozen waves, a mode at Γ or on the zone's boundary is too soft, beside the calculation's noise, to be sure of its frequency or that it's real.", "The remaining notes are on the crystal's structure and ground state.", "The magnetic order is undecided, since the lowest states are too close to rank with confidence.", "The gap depends on the order: in r²SCAN+rVV10 and on the same k-points, another state, with a net moment of 2.0 μB per formula unit, has a gap that is 0.07 eV narrower."]}, "run_times": {"this_property": ["Drawing of randomly displaced supercells: 2 s on 4 vCPUs (AMD EPYC).", "r²SCAN+rVV10 single point, 74 runs (spin-polarised): from 55 s (60 atoms, 6 k-points) to 9.2 min (100 atoms, 4 k-points) on 16 vCPUs, summing to 4.0 h.", "PBEsol+U single point, 4 runs (20 atoms, spin-polarised): from 18 s (9 k-points, light settings) to 72 s (18 k-points) on 4 vCPUs, summing to 2.9 min.", "PBEsol+U search for the lowest filling of the orbitals, 2 runs (20 atoms, 9 k-points, spin-polarised, light settings): 15 s to 4.1 min each on 4 vCPUs (Intel Xeon).", "PBEsol+U relaxation, 2 runs (20 atoms, spin-polarised): 53 s (72 k-points, 2 steps) and 2.0 min (18 k-points, 17 steps) on 16 vCPUs (AMD EPYC).", "PBEsol+U single point with band energies, 2 runs (20 atoms, 72 k-points, spin-polarised): 25 s (bands at 32 k-points) and 32 s (bands at 50 k-points) on 16 vCPUs (AMD EPYC).", "PBEsol+U DFPT permittivity and Born charges with their ground state (20 atoms, 30 k-points, 48-point k-mesh for the field's response in a reduced basis, spin-polarised): 8.4 min on 16 vCPUs (Intel Xeon).", "phono3py, harmonic phonons, after a fit of force constants to given forces (10 atoms, 882 q-points): 57 s on 16 vCPUs (AMD EPYC).", "phono3py, phonon Boltzmann transport by relaxation times with three-phonon scattering, after a fit of force constants to given forces (10 atoms, 882 q-points): 3.7 min on 16 vCPUs (AMD EPYC).", "Together these used 69 vCPU-hours."]}}